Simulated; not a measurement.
{"formula": "PaU2O8", "space_group": "Pmma", "property": "relaxed structure and formation energy", "method": {"name": "r²SCAN", "program": "dft", "known_error": "On compounds of Pa to Cm in our tests, with or without rVV10, it missed over 50 measured formation enthalpies by 0.07 to 0.08 eV per atom and 147 volumes by 2.2% on average. Its competing phases and elements may have used any of our builds. Put on one zero, their energies agreed within 0.13 meV per atom in nine of ten, but about one magnetic run in fifty ended in another state."}, "notes": ["A learned potential took the relaxation's first steps, and DFT finished it. No distortion of lower symmetry was looked for, except any that an order of spins or orbitals brings, so the crystal may be unstable against one.", "The values with spin–orbit coupling rest on a further run, with no atom moved and the spins started along c. All the others leave it out. With Pa to Cm we haven't tested the coupling's effect on the formation energy against measurement, and it can differ much between functionals and between programs.", "The hull is built from a list of measured and predicted phases of these elements, in the same method. Most of those were relaxed by a learned potential and then loosely by DFT, which in a few left the potential's cell as it was.", "In our tests the cohesive energies of Th to Cm missed by up to 1 eV per atom.", "A label such as U1 counts that element's sites, in the structure's order.", "The formation energy is relative to tetragonal Pa, α-U and O₂ molecules.", "Our list of phases has no other structure of this formula, so none was compared.", "Few compounds of Pa have been made, so a missing competing phase is likelier than usual.", "A partly filled 5f shell has several states in r²SCAN, and a calculation can end in one that is up to 0.1 eV per atom above the lowest, with another gap and another ranking of the magnetic orders.", "The moments on uranium are the spins alone, without the orbital moment, which opposes the spin and is usually as large or larger. The real moments on uranium, and their order, may be quite different, or they may vanish.", "Protactinium and uranium have no stable isotopes, so this crystal is radioactive.", "Its band edges weren't searched for again with spin–orbit coupling, so its gap with that may be too wide. Its two gaps alone don't show whether spin–orbit coupling has inverted the bands.", "With spin–orbit coupling a gap in r²SCAN is usually too narrow, unless the bands are inverted, so it needn't be nearer the real one than the gap without.", "r²SCAN can choose the wrong magnetic order, or give one to a crystal that really has none."], "values": {"formation_energy_eV_per_atom": -3.535, "energy_above_hull_meV_per_atom": 0, "cohesive_energy_eV_per_atom": 7.17, "band_gap_eV": 0.38, "gap_is_direct": true, "least_direct_gap_eV": 0.38, "density_g_per_cm3": 8.13, "volume_Å3_per_atom": 15.5, "magnetic_order": "antiferromagnetic", "kind_of_order_is_decided_in_this_method": true, "net_moment_μB_per_formula_unit": 0.0, "formation_energy_with_spin_orbit_eV_per_atom": -3.58, "band_gap_with_spin_orbit_eV": 0.22, "dimensions_of_bonding": 3, "is_polar": false, "nearest_neighbours_Å": {"U–O": 2.05, "Pa–O": 2.08}, "neighbours": {"Pa": "7 O at 2.08 to 2.38 Å [PaO₇ pentagonal bipyramid]", "U1": "7 O at 2.05 to 2.40 Å [UO₇ pentagonal bipyramid]", "U2": "6 O (4 at 2.08 and 2 at 2.10 Å) [UO₆ octahedron, angles 76 to 104°]", "O1": "1 U at 2.05 Å and 1 Pa at 2.13 Å", "O2": "2 Pa at 2.08 Å (176° apart)", "O3 and O4": "2 U at 2.08 Å (177 to 179° apart)", "O5": "1 U at 2.10 Å and 2 Pa at 2.33 and 2.38 Å", "O6": "3 U (1 at 2.08, 1 at 2.32 and 1 at 2.40 Å)"}, "shortest_distances_of_other_pairs_Å": {"U–U": 3.65, "Pa–U": 3.66, "Pa–Pa": 3.89}, "lowest_mixture_of_other_formulas": [{"formula": "U3O8", "space_group": "Cmcm", "share_of_atoms": 0.5, "formation_energy_eV_per_atom": -3.439}, {"formula": "Pa2O5", "space_group": "R-3m", "share_of_atoms": 0.318, "formation_energy_eV_per_atom": -3.848, "structure_is_from": "our own calculations"}, {"formula": "UO3", "space_group": "I4/mmm", "share_of_atoms": 0.182, "formation_energy_eV_per_atom": -3.24, "structure_is_from": "our own calculations"}], "energy_above_that_mixture_meV_per_atom": -2}, "structure": {"cell": {"a": 7.145, "b": 4.159, "c": 11.478}, "sites": [["Pa", "2e", 0.25, 0, 0.0666], ["U", "2e", 0.25, 0, 0.4305], ["U", "2e", 0.25, 0, 0.7481], ["O", "2e", 0.25, 0, 0.2521], ["O", "2f", 0.25, 0.5, 0.0607], ["O", "2f", 0.25, 0.5, 0.4357], ["O", "2f", 0.25, 0.5, 0.7494], ["O", "4i", 0.0695, 0, 0.8923], ["O", "4i", 0.0696, 0, 0.6064]], "relaxed_in": "r²SCAN", "before_relaxation": {"source": "a guess, made by putting other elements into another crystal's structure, and relaxing or resizing it with learned potentials", "space_group": "Pmma", "cell": {"a": 7.099, "b": 4.155, "c": 11.504}, "sites": [["Pa", "2e", 0.25, 0, 0.0655], ["U", "2e", 0.25, 0, 0.4297], ["U", "2e", 0.25, 0, 0.7479], ["O", "2e", 0.25, 0, 0.2523], ["O", "2f", 0.25, 0.5, 0.0571], ["O", "2f", 0.25, 0.5, 0.4348], ["O", "2f", 0.25, 0.5, 0.7502], ["O", "4i", 0.0687, 0, 0.8923], ["O", "4i", 0.0698, 0, 0.6058]]}}, "notes_on_the_results": {"notes": ["Through its 7 O, Pa shares edges with 2 Pa and 1 U, and corners with 2 Pa and 3 U. Through its 7 O, U1 shares edges with 3 U, and corners with 1 Pa and 4 U. Through its 6 O, U2 shares edges with 1 Pa and 1 U, and corners with 2 Pa and 4 U (U–O–U 139 to 179°).", "The relaxed crystal is itself among the listed phases, one built by analogy with a form of U₂MoO₈.", "Its gap is called direct or indirect in the zone of the magnetic cell, which is twice as large as the crystal's primitive cell and folds its bands. r²SCAN puts the filled 5f levels of uranium too high and the empty ones too low, so the real gap may be much wider than r²SCAN's, as it was by 1.5 to 2 eV in our tests of three dioxides."]}, "run_times": {"relaxation_and_ground_state": ["The learned potential PET-OMat, first guess at the structure, which DFT may not use (22 atoms): 10 s on 4 vCPUs (Intel Xeon).", "r²SCAN single point, 7 runs (22 atoms): from 23 s (36 k-points, light settings) to 46 s (36 k-points, spin-polarised, light settings) on 4 vCPUs, summing to 3.9 min.", "r²SCAN single point, 12 runs: from 11 s (44 atoms, 18 k-points, spin-polarised, light settings) to 37 s (44 atoms, 64 k-points, spin-polarised) on 16 vCPUs, summing to 3.6 min.", "r²SCAN relaxation, 3 runs (22 atoms): from 27 s (112 k-points, 2 steps) to 2.3 min (112 k-points, spin-polarised, 10 steps) on 16 vCPUs (AMD EPYC), summing to 3.6 min.", "r²SCAN single point with band energies, 3 runs (44 atoms, spin-polarised): from 19 s (64 k-points, bands at 4 k-points) to 77 s (64 k-points, bands at 63 k-points) on 16 vCPUs (AMD EPYC), summing to 2.0 min.", "r²SCAN+SOC single point with band energies (44 atoms, 24 k-points, bands at 11 k-points): 87 s on 16 vCPUs (AMD EPYC).", "Together these used 3.1 vCPU-hours."]}}